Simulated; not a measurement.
{"formula": "C8H2CrN2O5", "space_group": "C2/c", "property": "orbital make-up of the electronic states", "method": {"name": "r²SCAN+rVV10, with Löwdin's projections of the states", "program": "our DFT code", "known_error": "In our tests on 61 crystals, our DFT code and VASP agreed within 0.05 eV on a centre and 1 point on a share nine times in ten, but another choice of orbitals often changes a share by 10 to 60% of itself, and typically moves a centre by 0.1 eV, or by 0.3 for an early metal's d and 0.7 for a metal's p."}, "notes": ["Our DFT code projects the states on free atoms' orbitals, made orthogonal by Löwdin's method, and our own script averages over energy, so counts and shares are approximate.", "A shell's centre is the mean energy of the middle 80% of its filled states, over all its element's atoms, and its marks are the means around their 10% and 90% points. Its count includes its share of the bonds, so a formally empty shell has one too.", "Energies are from the valence-band top, and states are counted down to −12 eV. A shell may have gaps between its marks, so its centre is a mean and needn't be a level. Weight in a distant band can pull a mark far out, and the centre too.", "The shares of the highest filled and the lowest empty state are means over any states that are degenerate with them. Those within 0.3 eV can differ, since a flatter band nearby can outweigh that state.", "The rest of the states lies in shells that aren't named, such as most elements' outer s, or in no orbital, as between the atoms. Most metals' empty p shells aren't projected on, so their neighbours' counts and shares take in part of that weight.", "The remaining notes are on the crystal's structure and ground state.", "In a crystal of molecules, the gap in r²SCAN+rVV10 was typically 35 to 45% narrower than by G₀W₀ in our tests."], "caution": "Some of these results are doubtful; see the notes after them.", "structure": {"cell": {"a": 23.64, "b": 5.748, "c": 17.564, "beta": 126.21}, "sites": [["Cr", "8f", 0.1079, 0.0293, 0.444], ["C", "8f", 0.0253, 0.2025, 0.3642], ["C", "8f", 0.0538, 0.1611, 0.9657], ["C", "8f", 0.087, 0.1465, 0.8409], ["C", "8f", 0.1315, 0.2285, 0.5489], ["C", "8f", 0.15, 0.4405, 0.689], ["C", "8f", 0.1582, 0.231, 0.4187], ["C", "8f", 0.1872, 0.1616, 0.026], ["C", "8f", 0.1828, 0.1246, 0.2223], ["O", "8f", 0.0268, 0.2994, 0.1848], ["O", "8f", 0.019, 0.271, 0.9773], ["O", "8f", 0.0748, 0.245, 0.7759], ["O", "8f", 0.1866, 0.353, 0.4001], ["O", "8f", 0.2332, 0.2844, 0.0742], ["N", "8f", 0.1437, 0.3548, 0.609], ["N", "8f", 0.1691, 0.3212, 0.205], ["H", "8f", 0.0996, 0.4228, 0.6778], ["H", "8f", 0.1893, 0.3379, 0.7506]], "relaxed_in": "r²SCAN+rVV10", "starting_structure": "a measured one from the Crystallography Open Database"}, "values": {"filled_shells": {"Cr 3d": {"electrons_per_atom": 5.4, "centre_eV": -1.78, "lower_mark_eV": -5.9, "upper_mark_eV": -0.1}, "C 2p": {"electrons_per_atom": 2.2, "centre_eV": -5.48, "lower_mark_eV": -8.6, "upper_mark_eV": -2.5}, "O 2p": {"electrons_per_atom": 4.4, "centre_eV": -6.18, "lower_mark_eV": -8.7, "upper_mark_eV": -3.5}, "N 2p": {"electrons_per_atom": 3.3, "centre_eV": -5.14, "lower_mark_eV": -10.5, "upper_mark_eV": -2.5}, "H 1s": {"electrons_per_atom": 0.6, "centre_eV": -6.51, "lower_mark_eV": -9.0, "upper_mark_eV": -2.8}}, "shares_within_0.3_eV_of_the_valence_band_top_percent": {"Cr 3d": 59, "O 2p": 20, "C 2p": 13, "N 2p": 6, "H 1s": 1, "the rest": 1}, "shares_within_0.3_eV_of_the_conduction_band_bottom_percent": {"C 2p": 64, "O 2p": 24, "N 2p": 2, "Cr 3d": 1, "the rest": 9}, "shares_of_the_highest_filled_state_percent": {"Cr 3d": 60, "O 2p": 20, "C 2p": 11, "N 2p": 8, "H 1s": 1, "the rest": 1}, "shares_of_the_lowest_empty_state_percent": {"C 2p": 64, "O 2p": 23, "N 2p": 3, "the rest": 9}}, "ground_state": {"method": "r²SCAN+rVV10", "program": "our DFT code", "energy_above_hull_meV_per_atom": 537, "magnetic_order": "none"}, "notes_on_the_results": {"notes": ["What a shell has below the lowest energy that is counted, as in the 2s bands of N, O and F, is left out, so its count can be short. That limit may run through a band here, so the marks and centres of N 2p may depend on it.", "The remaining notes are on the crystal's structure and ground state.", "Its volume ends 11% smaller than in the measured structure from which it began. The calculation leaves out thermal and zero-point expansion."]}, "run_times": {"this_property": ["Our DFT code, r²SCAN+rVV10 single point with density of states (72 atoms, 5×5×5 k-mesh, 10×10×10 k-mesh for the density of states): 6.2 min on 16 vCPUs (AMD EPYC)."]}}